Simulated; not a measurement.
{"formula": "La5FeZn2", "space_group": "Pbam", "property": "Bader charges", "method": {"name": "r²SCAN, with Bader's analysis of the density", "program": "our DFT code", "known_error": "In our tests on over 100 crystals, our DFT code's and VASP's mean charges of an element differed by 0.01 e in the median, and by about 0.3 e at most, in perchlorates, where our DFT code's match a calculation with all the electrons."}, "notes": ["Sites are numbered by element in the order of the structure's list, and are given only where an element's atoms differ by 0.05 e or more.", "A Bader charge is not an oxidation state: in a salt it's usually smaller, and in an alloy it also counts how the atoms share the space.", "Our own script averages the atoms' charges, and gives any maximum of the density on a bond between two like atoms of a non-metal or metalloid to those atoms.", "Electrons between the atoms, as in an electride, count as an atom's unless the density has a maximum there.", "The remaining notes are on the crystal's structure and ground state.", "r²SCAN puts the magnetic metals Cr, Fe and Co too low in energy beside many of their compounds, so one that has been made can seem unstable, most of all where that element is among its competing phases.", "r²SCAN can give a metal moments that are too large, or that the real one lacks, and can choose the wrong order."], "caution": "The crystal's structure or ground state is in some doubt; see the notes after the results.", "structure": {"cell": {"a": 7.133, "b": 12.006, "c": 5.336}, "sites": [["La", "2a", 0, 0, 0], ["La", "4g", 0.1412, 0.3035, 0], ["La", "4h", 0.1642, 0.6033, 0.5], ["Fe", "2c", 0, 0.5, 0], ["Zn", "4h", 0.1045, 0.8634, 0.5]], "relaxed_in": "r²SCAN", "starting_structure": "a calculated one from the Alexandria database"}, "values": {"mean_charges_e": {"La": 0.87, "Fe": -1.61, "Zn": -1.37}, "charges_of_unlike_sites_e": {"La1": 0.95, "La2": 0.74, "La3": 0.96}, "mean_basin_volumes_Å3": {"La": 27.8, "Fe": 28.1, "Zn": 30.6}}, "ground_state": {"method": "r²SCAN", "program": "our DFT code", "energy_above_hull_meV_per_atom": 103, "magnetic_order": "antiferromagnetic"}, "notes_on_the_results": {"notes": ["The remaining notes are on the crystal's structure and ground state.", "The crystal's relaxation moved far from the starting structure."]}, "run_times": {"this_property": ["Our DFT code, r²SCAN single point with Bader charges (32 atoms, 108 k-points, spin-polarised): 2.0 min on 16 vCPUs (AMD EPYC)."]}}